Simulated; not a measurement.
{"formula": "BeAl2O4", "space_group": "Pnma", "property": "the elastic constants, and the bulk, shear and Young's moduli", "method": {"name": "small strains, starting from the crystal as relaxed in LDA", "program": "our DFT code", "run_in": "LDA", "as_run": ["Our DFT code strained the relaxed crystal, in LDA."], "in_general": "The cell is strained slightly along each independent direction, its atoms are relaxed, and the elastic constants are read from the stresses, in the ground state's own method and magnetic order. The moduli are Hill's means for a dense polycrystal at 0 K. They say how a perfect crystal gives at first, and nothing of when it yields or breaks. Our DFT code, VASP or ABINIT gives the forces and stresses, and our own scripts fit the constants to them. Outside our DFT code they also relax the atoms, and they correct VASP's stress for its cutoff."}, "notes": ["Our DFT code strained the relaxed crystal, in LDA."], "structure": {"cell": {"a": 9.329, "b": 5.433, "c": 4.391}, "sites": [["Be", "4c", 0.0925, 0.25, 0.4324], ["Al", "4a", 0, 0, 0], ["Al", "4c", 0.2725, 0.25, 0.9946], ["O", "4c", 0.0904, 0.25, 0.7863], ["O", "4c", 0.4334, 0.25, 0.2403], ["O", "8d", 0.1636, 0.0158, 0.2565]], "relaxed_in": "LDA", "starting_structure": "a measured one from the Crystallography Open Database"}, "values": {"bulk_modulus_in_GPa": 238, "shear_modulus_in_GPa": 162, "Young's_modulus_in_GPa": 395}, "notes_on_the_results": {"notes": ["Elastic constants in GPa (atoms relaxed under strains of about 1%, x along a and y in the plane of a and b): C₁₁ = 442, C₁₂ = 128, C₁₃ = 116, C₂₂ = 468, C₂₃ = 110, C₃₃ = 527, C₄₄ = 147, C₅₅ = 155, C₆₆ = 149.", "A polycrystal, by Hill's mean: bulk modulus 238 GPa, shear modulus 162 GPa, Young's modulus 395 GPa, Poisson's ratio 0.22."]}, "run_times": {"this_calculation": ["Our DFT code, LDA relaxation in a fixed cell for the elastic constants, 6 runs (28 atoms, 80 k-points): from 16 s (5 steps) to 46 s (6 steps) on 16 vCPUs (Intel Xeon), summing to 2.8 min."]}}